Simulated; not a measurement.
{"material": "amorphous SiO₂/largely crystalline HfO₂ with an oxide layer of 75% Pr and 25% Gd", "family": "dipole layers between amorphous silica and largely crystalline hafnia", "design": {"dopant": "Pr", "codopant": "Gd", "share": 25}, "added_cations_1e14_per_cm2": {"Gd": 1.81, "Pr": 5.44}, "method": "Learned potentials made this structure. NEP89 quenched the two films, and PET-MAD relaxed them, and then, with every mass set to 25 u, melted the middle of the stack at 5000 K, held it at 3200 K for 4.5 ps, cooled it to 1400 K in 9 ps and then to 100 K, and relaxed it. r²SCAN in VASP at 420 eV (PAW, Γ point, dipole correction) then relaxed it for up to 12 steps, towards 0.12 eV/Å. Atoms tagged 0 stayed where the potentials put them, and those tagged 2 moved as one body. A threshold shift is the vacuum step of a blank, which is the same stack with a layer of HfO₂, less this stack's. The learned potential is poor for open 4f shells, so it melted Y in place of Gd, and only the DFT relaxation tells the two apart. There Gd is trivalent, with its 4f electrons held in the core, so their levels are left out of the gap. The learned potential is poor for open 4f shells, so it melted La in place of Pr, and only the DFT relaxation tells the two apart. There Pr is trivalent, with its 4f electrons held in the core, so their levels are left out of the gap. Our DFT code has no PAW file of Eu, Gd or Yb with 4f in the core, so VASP calculated these cells. The undoped ones are our DFT code's.", "check_against_measurements": "This method missed its check: for six elements, differences between mean shifts were 0.32 V off, where 0.25 was allowed and predicting no change gives 0.44. That supports a large change's direction, and not its size. The other quantities are unchecked. Measured with Gd alone, in other stacks: about −0.35 V from a cap of unknown dose, though +0.11 V without the gate's silicon overlayer (Caraveo-Frescas et al., Applied Physics Letters, 2012). No measured shift was compared for Pr.", "limits": "There is no silicon channel, gate metal or fixed charge, and the layer was put at the interface by hand. The potentials have no explicit long-range electrostatics. PET-MAD's energies favour large dipoles more than r²SCAN's do, so it probably exaggerates differences between layers. The slab's free faces can set its gap. The melt's height is fixed by an assumed volume for each oxide, which the added thickness mostly repeats.", "note": "This is one small glass. Its step scatters from glass to glass by 0.6 to 1.2 V, depending on the layer, so only the mean of many is a prediction. A state's shares are of its weight inside VASP's PAW spheres, and another division would give other shares.", "caution": "Some of these results are doubtful; see the notes after them.", "zero_of_the_shifts": "The blank only adds HfO₂ to HfO₂, which should shift nothing, yet its vacuum step lies 0.26 ± 0.05 V from that of the stack with no layer, for an unknown cause. So the zero of these shifts is unsure by about that much, and those from the blank were mostly more negative than the measured ones.", "threshold_shift_of_all_cells_V": {"mean": -0.551, "standard_error": 0.065, "cells": 128, "mean_from_the_stack_with_no_layer": -0.287}, "r2SCAN": {"vacuum_step_hafnia_less_silica_eV": -1.078, "slab_gap_eV": 3.923, "highest_filled_state_shares": {"O": 0.92, "Si": 0.0, "Hf": 0.04, "Pr": 0.01, "Gd": 0.03}, "lowest_empty_state_shares": {"O": 0.14, "Si": 0.0, "Hf": 0.84, "Pr": 0.01, "Gd": 0.0}, "threshold_shift_V": -0.828, "largest_force_left_eV_per_angstrom": 0.094, "dopants": {"Gd": {"effective_coordination_number": 5.81, "oxygen_bond_angstrom": 2.328, "share_of_its_oxygens_on_Si": 0.18, "share_of_its_oxygens_on_Hf": 0.82}, "Pr": {"effective_coordination_number": 5.25, "oxygen_bond_angstrom": 2.403, "share_of_its_oxygens_on_Si": 0.22, "share_of_its_oxygens_on_Hf": 0.74}}, "Si_O_Si_bridges": 43, "oxygens_on_one_Si": 9, "O_O_bonds": 0}, "structure_from_the_learned_potentials": {"cell_angstrom": [10.5, 10.5, 29.0], "elements": "O O O O O Si O Si O O O O Si O Si O Si O Si O O O O Si O Si Si Si O Si O O O Si O Si Si O Si Si O O Si O O Si O Si O O O O O O O Si Si O O O O Si O O O O O O Si O O Si O Hf O O O O Hf Hf O O Hf O O Hf O O Hf O Hf O O O O O Hf O Hf O O O O O O O Hf O O O Hf Hf Hf O O Hf O Hf Hf O O O Hf Hf Hf O O O O O O Hf Hf Hf O O Hf O O O O O O Hf O Pr O O Pr O Pr O Pr Pr O O O O Gd O Gd O Pr O", "tags": "00010111010101100110000000010110111000000010110111001100010111111011110112222121121122112121222212112222122121122112121222111122211211121111121211111111111111111111", "positions_angstrom": [[1.98, 3.914, 7.83], [7.871, 2.614, 7.948], [5.545, 5.747, 6.452], [7.355, 9.661, 9.368], [4.013, 0.08, 5.872], [1.929, 2.424, 11.286], [4.831, 5.038, 10.606], [9.35, 6.025, 13.699], [9.98, 6.447, 5.071], [8.46, 3.035, 13.177], [4.756, 4.007, 8.22], [9.078, 9.408, 11.369], [0.583, 4.335, 8.56], [5.364, 8.457, 10.48], [4.169, 9.362, 11.201], [0.914, 9.46, 8.81], [7.845, 2.907, 6.333], [0.373, 2.915, 11.682], [2.073, 10.448, 9.388], [8.814, 4.104, 5.812], [8.344, 1.584, 5.498], [6.611, 7.559, 8.13], [1.002, 4.284, 5.417], [5.262, 9.753, 6.488], [1.362, 9.98, 6.296], [8.335, 0.04, 6.02], [10.143, 5.045, 5.911], [10.136, 8.559, 12.238], [5.351, 8.254, 5.865], [7.141, 2.404, 14.054], [0.326, 7.454, 11.235], [2.798, 0.661, 8.124], [9.8, 5.154, 12.267], [8.175, 10.414, 10.515], [9.187, 7.559, 13.161], [9.176, 7.733, 5.709], [5.084, 4.227, 6.65], [10.095, 8.07, 7.006], [2.203, 3.553, 6.242], [0.196, 9.522, 7.361], [6.27, 3.27, 6.082], [4.989, 9.603, 8.075], [5.749, 1.519, 11.531], [9.394, 0.018, 7.275], [9.075, 1.011, 9.802], [4.438, 3.727, 9.808], [2.123, 1.965, 5.937], [0.803, 5.909, 11.355], [7.158, 0.74, 11.462], [5.406, 2.456, 10.276], [6.756, 10.362, 6.36], [8.835, 9.25, 5.091], [3.647, 8.612, 12.496], [4.624, 0.361, 11.623], [10.26, 2.956, 8.733], [2.582, 0.539, 6.525], [6.294, 7.138, 6.582], [3.058, 9.379, 10.086], [7.734, 7.048, 5.901], [2.889, 3.262, 10.251], [8.498, 3.432, 10.565], [9.386, 3.497, 11.927], [7.891, 5.735, 14.342], [2.092, 5.676, 12.174], [1.649, 1.005, 10.537], [10.331, 5.324, 7.513], [2.692, 2.372, 12.71], [0.676, 5.155, 9.945], [8.831, 2.499, 9.241], [4.494, 4.979, 14.067], [3.7, 4.014, 5.834], [6.052, 8.788, 9.019], [1.474, 5.981, 17.297], [1.924, 6.95, 22.402], [5.421, 0.267, 23.929], [0.173, 0.58, 22.103], [5.42, 3.074, 23.867], [3.992, 1.24, 14.992], [8.924, 1.7, 22.397], [7.167, 7.416, 15.262], [7.523, 0.004, 17.576], [1.921, 0.267, 23.924], [3.662, 5.81, 19.806], [2.123, 9.611, 19.563], [5.425, 8.327, 23.876], [5.424, 6.951, 22.406], [8.573, 9.555, 19.988], [1.88, 6.788, 20.248], [3.674, 9.616, 23.501], [1.032, 2.256, 17.728], [0.175, 9.618, 23.499], [5.858, 2.374, 12.928], [3.673, 0.582, 22.109], [8.924, 5.515, 23.927], [5.419, 5.514, 23.929], [7.177, 8.359, 21.924], [0.164, 7.386, 16.251], [0.173, 5.834, 22.107], [0.019, 9.09, 19.881], [5.264, 7.056, 20.322], [1.922, 5.514, 23.922], [3.673, 5.834, 22.107], [1.92, 3.074, 23.862], [7.173, 5.835, 22.114], [6.608, 6.499, 16.84], [3.667, 3.104, 21.912], [0.171, 4.363, 23.492], [5.365, 7.799, 14.662], [0.173, 8.354, 21.921], [10.231, 4.154, 19.009], [0.15, 2.336, 19.576], [3.669, 4.364, 23.493], [5.422, 1.7, 22.4], [8.896, 8.412, 15.805], [9.268, 2.985, 16.131], [7.174, 9.617, 23.505], [5.596, 1.752, 20.291], [1.922, 1.699, 22.393], [3.712, 2.696, 19.716], [1.926, 8.325, 23.871], [8.922, 3.076, 23.866], [0.168, 3.105, 21.908], [2.0, 0.422, 17.874], [3.796, 3.091, 14.22], [0.262, 6.038, 19.005], [9.371, 7.044, 20.184], [7.171, 3.108, 21.914], [7.173, 0.585, 22.116], [8.925, 8.326, 23.879], [7.561, 5.112, 18.999], [9.487, 5.918, 17.221], [7.171, 4.365, 23.498], [6.932, 3.53, 19.864], [3.942, 8.801, 19.217], [3.711, 9.697, 17.442], [8.928, 0.268, 23.926], [7.263, 0.426, 19.48], [1.962, 1.781, 20.301], [2.598, 3.893, 15.52], [5.062, 4.291, 19.855], [1.967, 7.771, 15.334], [3.682, 8.358, 21.919], [5.75, 9.598, 19.406], [8.924, 6.953, 22.407], [0.177, 8.102, 18.185], [5.502, 0.981, 16.647], [0.013, 0.362, 18.834], [3.889, 7.018, 18.236], [3.622, 6.302, 15.948], [7.504, 0.967, 14.673], [4.378, 6.343, 12.332], [1.123, 10.398, 16.174], [9.32, 0.609, 16.223], [7.289, 7.429, 19.105], [2.572, 4.261, 19.239], [0.612, 9.459, 13.085], [8.671, 1.954, 20.219], [0.009, 5.814, 14.762], [7.74, 4.39, 16.814], [3.686, 1.707, 18.031], [0.646, 4.042, 16.516], [6.395, 3.227, 15.25], [2.54, 9.784, 14.338], [6.903, 2.557, 18.141]]}, "structure_after_r2SCAN": {"cell_angstrom": [10.5, 10.5, 29.0], "elements": "O O O O O Si O Si O O O O Si O Si O Si O Si O O O O Si O Si Si Si O Si O O O Si O Si Si O Si Si O O Si O O Si O Si O O O O O O O Si Si O O O O Si O O O O O O Si O O Si O Hf O O O O Hf Hf O O Hf O O Hf O O Hf O Hf O O O O O Hf O Hf O O O O O O O Hf O O O Hf Hf Hf O O Hf O Hf Hf O O O Hf Hf Hf O O O O O O Hf Hf Hf O O Hf O O O O O O Hf O Pr O O Pr O Pr O Pr Pr O O O O Gd O Gd O Pr O", "tags": "00010111010101100110000000010110111000000010110111001100010111111011110112222121121122112121222212112222122121122112121222111122211211121111121211111111111111111111", "positions_angstrom": [[1.98, 3.914, 7.83], [7.871, 2.614, 7.948], [5.545, 5.747, 6.452], [7.389, 9.621, 9.343], [4.013, 0.08, 5.872], [2.002, 2.388, 11.294], [4.929, 4.987, 10.62], [9.409, 5.897, 13.68], [9.98, 6.447, 5.071], [8.51, 2.883, 13.145], [4.756, 4.007, 8.22], [9.101, 9.348, 11.369], [0.583, 4.335, 8.56], [5.386, 8.403, 10.459], [4.179, 9.287, 11.168], [0.914, 9.46, 8.81], [7.845, 2.907, 6.333], [0.431, 2.838, 11.67], [2.101, 10.412, 9.39], [8.814, 4.104, 5.812], [8.344, 1.584, 5.498], [6.611, 7.559, 8.13], [1.002, 4.284, 5.417], [5.262, 9.753, 6.488], [1.362, 9.98, 6.296], [8.335, 0.04, 6.02], [10.143, 5.045, 5.911], [10.058, 8.455, 12.323], [5.351, 8.254, 5.865], [7.213, 2.195, 13.985], [0.335, 7.372, 11.358], [2.798, 0.661, 8.124], [9.847, 5.041, 12.256], [8.226, 10.351, 10.5], [9.027, 7.398, 13.123], [9.176, 7.733, 5.709], [5.084, 4.227, 6.65], [10.095, 8.07, 7.006], [2.203, 3.553, 6.242], [0.196, 9.522, 7.361], [6.27, 3.27, 6.082], [4.989, 9.603, 8.075], [5.773, 1.428, 11.466], [9.394, 0.018, 7.275], [9.111, 0.975, 9.778], [4.488, 3.701, 9.812], [2.123, 1.965, 5.937], [0.832, 5.845, 11.38], [7.189, 0.668, 11.421], [5.439, 2.403, 10.236], [6.756, 10.362, 6.36], [8.835, 9.25, 5.091], [3.653, 8.532, 12.455], [4.636, 0.288, 11.546], [10.26, 2.956, 8.733], [2.582, 0.539, 6.525], [6.294, 7.138, 6.582], [3.06, 9.312, 10.031], [7.734, 7.048, 5.901], [2.937, 3.233, 10.244], [8.522, 3.377, 10.565], [9.432, 3.397, 11.915], [8.032, 5.481, 14.424], [2.167, 5.579, 12.139], [1.721, 0.955, 10.56], [10.331, 5.324, 7.513], [2.772, 2.33, 12.708], [0.683, 5.146, 9.943], [8.842, 2.461, 9.234], [4.619, 4.785, 13.968], [3.7, 4.014, 5.834], [6.064, 8.783, 9.016], [1.633, 5.805, 17.167], [2.1, 6.618, 22.253], [5.598, -0.065, 23.781], [0.35, 0.249, 21.955], [5.597, 2.742, 23.719], [4.073, 0.982, 14.889], [9.101, 1.368, 22.248], [7.328, 7.251, 15.185], [7.656, -0.244, 17.443], [2.098, -0.064, 23.776], [3.851, 5.476, 19.682], [2.3, 9.288, 19.483], [5.602, 7.995, 23.727], [5.601, 6.619, 22.258], [8.716, 9.258, 19.832], [2.055, 6.401, 20.122], [3.851, 9.284, 23.353], [1.198, 1.901, 17.602], [0.352, 9.286, 23.351], [5.903, 2.228, 12.891], [3.85, 0.25, 21.961], [9.101, 5.183, 23.778], [5.596, 5.182, 23.781], [7.354, 8.027, 21.776], [0.393, 7.245, 16.157], [0.35, 5.502, 21.959], [0.16, 8.825, 19.798], [5.441, 6.73, 20.195], [2.099, 5.182, 23.774], [3.85, 5.502, 21.958], [2.096, 2.742, 23.714], [7.35, 5.503, 21.966], [6.761, 6.384, 16.787], [3.844, 2.772, 21.764], [0.348, 4.031, 23.343], [5.552, 7.532, 14.476], [0.35, 8.023, 21.773], [10.514, 3.878, 18.851], [0.323, 2.045, 19.449], [3.846, 4.032, 23.345], [5.599, 1.368, 22.252], [9.075, 8.225, 15.736], [9.436, 2.732, 16.011], [7.351, 9.285, 23.357], [5.777, 1.422, 20.163], [2.099, 1.367, 22.245], [3.914, 2.392, 19.586], [2.103, 7.993, 23.722], [9.099, 2.744, 23.717], [0.345, 2.773, 21.76], [2.154, 0.085, 17.818], [3.996, 2.898, 14.186], [0.386, 5.808, 18.863], [9.526, 6.746, 20.086], [7.348, 2.776, 21.766], [7.35, 0.253, 21.967], [9.102, 7.994, 23.73], [7.758, 4.815, 18.892], [9.665, 5.727, 17.126], [7.348, 4.033, 23.35], [7.116, 3.232, 19.728], [4.112, 8.479, 19.088], [3.846, 9.372, 17.334], [9.105, -0.064, 23.778], [7.396, 0.126, 19.353], [2.142, 1.52, 20.16], [2.883, 3.69, 15.568], [5.266, 3.978, 19.824], [2.21, 7.539, 15.214], [3.859, 8.026, 21.771], [5.918, 9.27, 19.262], [9.101, 6.622, 22.258], [0.343, 7.857, 18.12], [5.653, 0.774, 16.542], [0.195, 0.08, 18.788], [4.07, 6.704, 18.137], [3.771, 6.035, 15.901], [7.591, 0.749, 14.573], [4.414, 6.271, 12.351], [1.188, 9.967, 16.183], [9.444, 0.331, 16.09], [7.448, 7.162, 19.028], [2.884, 3.94, 18.92], [0.477, 9.318, 13.283], [8.834, 1.662, 20.062], [0.17, 5.792, 14.633], [7.912, 4.188, 16.69], [3.859, 1.344, 17.952], [0.864, 3.763, 16.488], [6.416, 2.959, 15.203], [2.598, 9.599, 14.31], [6.992, 2.293, 18.005]]}, "notes_on_the_results": {"known_limit": "Where our DFT code holds a lanthanide's 4f shell in the core, it uses pslibrary's PAW files with an added f projector. That projector was set by agreement with VASP, so a repeat in VASP isn't wholly independent. "}, "run_times": ["melt and quench of 2 cells with the learned potential PET-MAD, 64 runs (164 atoms): 1,934 to 5,823 s each on 4 vCPUs (AMD EPYC, Intel Xeon).", "r²SCAN relaxation in VASP, 128 runs (164 atoms): 898 to 4,539 s each on 16 vCPUs (AMD EPYC, Intel Xeon).", "HSE06 single point in VASP, 4 runs (164 atoms): 1,324 to 2,390 s each on 16 vCPUs (AMD EPYC, Intel Xeon)."]}